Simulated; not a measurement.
{"formula": "Ti2VO5(OH)", "space_group": "P2_1/c", "property": "refractive index and optical absorption", "method": {"name": "r²SCAN+U by independent particles, moved to HSE06's gap, without excitons, local fields, phonons or spin–orbit coupling", "program": "dft", "known_error": "We have no test on magnets, and in our tests on 54 other crystals with direct gaps over 1.2 eV, it missed the refractive index measured below the gap by 3% on average."}, "notes": ["HSE06 can hold up moments and open a false gap in a compound that is really a metal, as many with one d electron or a mixed valence are.", "The onsets share the error of HSE06's gap. In our tests on seven magnetic oxides of Ti or V, HSE06's gap was 0.9 to 2.2 eV wider than the measured one.", "Coordinates of k are in the reciprocal axes of the conventional cell.", "The remaining notes are on the crystal's structure and ground state.", "In our tests on oxides, the gap in r²SCAN with a U missed measured ones by 0.5 eV on average, and was about as often too wide as too narrow.", "r²SCAN+U can choose the wrong magnetic order, or give one to a crystal that really has none."], "caution": "Some of these results are doubtful; see the notes after them.", "structure": {"cell": {"a": 8.542, "b": 4.557, "c": 10.029, "beta": 92.74}, "sites": [["Ti", "4e", 0.0934, 0.0014, 0.3768], ["Ti", "4e", 0.2265, 0.0219, 0.1177], ["V", "4e", 0.4094, 0.5109, 0.3502], ["O", "4e", 0.074, 0.2213, 0.2043], ["O", "4e", 0.0886, 0.7126, 0.0408], ["O", "4e", 0.2421, 0.215, 0.9482], ["O", "4e", 0.2449, 0.7033, 0.7838], ["O", "4e", 0.4106, 0.2564, 0.1956], ["O", "4e", 0.4146, 0.7156, 0.5426], ["H", "4e", 0.4046, 0.5748, 0.0598]], "relaxed_in": "r²SCAN+U (U = 1.4 eV on Ti and 1 eV on V)", "starting_structure": "a calculated one from the Materials Project"}, "values": {"refractive_index_at_long_wavelengths": 2.28, "electronic_permittivity": 5.19, "refractive_index_at_589_nm": 2.41, "refractive_index_at_589_nm_by_polarisation": {"at 31° from a": 2.35, "along b": 2.37, "at 28° from c": 2.51}, "birefringence_at_long_wavelengths": 0.149, "birefringence_at_589_nm": 0.162, "abbe_number": null, "onset_of_direct_absorption_at_1_per_μm_eV": 2.66, "onset_above_band_gap_eV": 0.2, "onset_of_direct_absorption_at_10_per_μm_eV": 2.92, "direct_absorption_at_589_nm_per_μm": 0, "efficiency_of_an_ideal_solar_cell_0.5_μm_thick_by_direct_absorption_percent": 10.0}, "ground_state": {"method": "r²SCAN+U", "program": "dft", "energy_above_hull_meV_per_atom": 12, "magnetic_order": "ferromagnetic", "kind_of_order_is_decided_in_this_method": false}, "notes_on_the_results": {"notes": ["Every transition is moved up by 1.32 eV, which makes the least direct gap 2.46 eV, as in HSE06. That is also its band gap.", "The transition across r²SCAN+U's least direct gap, at the zone-boundary point k = (0.5, 0, 0), is forbidden or nearly so: its Kane energy 2|p|²/m is under 0.01 eV. The first transition at that point whose mean Kane energy is 1 eV or more lies 2.79 eV higher.", "Some polarisation reaches 1 per μm at 2.53 eV, and at 2.71 eV all of them do, a spread of 0.18 eV. The first polarisation lies along b and the last at 16° from a, 90° apart.", "Up to 9 eV, the mean ε₂, smoothed by 0.1 eV, has peaks of 2.0 at 3.1 eV and 6.8 at 5.7 eV.", "The mean index rises by 0.1791 from 656 to 486 nm, for an Abbe number of 7.9, which doesn't count, since the crystal absorbs at or near those wavelengths.", "Sunlight (AM1.5G) offers 6.7 mA/cm² above the band gap of 2.46 eV, of which a film 500 nm thick on a mirror, with no reflection at its front, absorbs 5.1. With only the radiative loss of a perfect absorber with that gap, a film's efficiency would be 10.0%. That is as uncertain as the absorption near the edge.", "The shift exceeds the gap that it corrects, so the strength of the absorption near the edge is uncertain. Where that absorption is strong, the index is uncertain too, even at long wavelengths. In a magnet one shift for all transitions is crude, and those within an ion's own shell, which colour many such crystals, are missing.", "The remaining notes are on the crystal's structure and ground state.", "The magnetic order is undecided, since the lowest states are too close to rank with confidence."]}, "run_times": {"this_property": ["HSE06 single point with band energies (40 atoms, 30 k-points, bands at 7 k-points, spin-polarised): 2.6 min on 16 vCPUs (AMD EPYC).", "r²SCAN+U single point with independent-particle optics (40 atoms, 120 k-points, 60-point k-mesh for the optics, 308 bands, k·p interpolation between the k-points, spin-polarised): 2.2 min on 16 vCPUs (AMD EPYC).", "r²SCAN+U single point with independent-particle optics (40 atoms, 120 k-points, 1 k-point for the optics, 108 empty bands, spin-polarised): 3.2 min on 16 vCPUs (AMD EPYC).", "Together these used 2.1 vCPU-hours."]}}